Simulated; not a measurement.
{"formula": "Pd2Zn2In", "space_group": "P4/mbm", "property": "orbital make-up of the electronic states", "method": {"name": "r²SCAN, with Löwdin's projections of the states", "program": "our DFT code", "known_error": "In our tests on 61 crystals, our DFT code and VASP agreed within 0.05 eV on a centre and 1 point on a share nine times in ten, but another choice of orbitals often changes a share by 10 to 60% of itself, and typically moves a centre by 0.1 eV, or by 0.3 for an early metal's d and 0.7 for a metal's p."}, "notes": ["Our DFT code projects the states on free atoms' orbitals, made orthogonal by Löwdin's method, and our own script averages over energy, so counts and shares are approximate.", "A shell's centre is the mean energy of the middle 80% of its filled states, over all its element's atoms, and its marks are the means around their 10% and 90% points. Its count includes its share of the bonds, so a formally empty shell has one too.", "In our tests against measurement (in arXiv:1505.05245 and arXiv:2007.11150), r²SCAN put the d states of Zn and Cd 1.6 to 3.2 eV too high.", "Energies are from the Fermi level, and states are counted down to −12 eV, or −17 for Zn 3d, In 5s and In 5p. A shell may have gaps between its marks, so its centre is a mean and needn't be a level. Weight in a distant band can pull a mark far out, and the centre too.", "Densities of states are of both spins, and are converged to about 5%, except beside narrow peaks and in dips. Those at the Fermi level are averaged over about 0.1 eV, so beside a steep edge they take in its tail.", "These states are calculated without spin–orbit coupling, which would split In 5p."], "caution": "Some of these results are doubtful; see the notes after them.", "structure": {"cell": {"a": 7.247, "c": 2.976}, "sites": [["Pd", "4g", 0.1701, 0.6701, 0], ["Zn", "4h", 0.3754, 0.8754, 0.5], ["In", "2b", 0, 0, 0.5]], "relaxed_in": "r²SCAN", "starting_structure": "a calculated one from the Alexandria database"}, "values": {"filled_shells": {"Pd 4d": {"electrons_per_atom": 9.5, "centre_eV": -3.28, "lower_mark_eV": -5.3, "upper_mark_eV": -2.0}, "Zn 3d": {"electrons_per_atom": 10.0, "centre_eV": -7.64, "lower_mark_eV": -8.0, "upper_mark_eV": -7.0}, "In 5s": {"electrons_per_atom": 1.2, "centre_eV": -6.39, "lower_mark_eV": -9.1, "upper_mark_eV": -1.4}, "In 5p": {"electrons_per_atom": 2.6, "centre_eV": -3.75, "lower_mark_eV": -7.6, "upper_mark_eV": -0.7}}, "states_at_the_fermi_level_per_eV_per_atom": 0.32, "mean_states_per_eV_per_atom_in_ranges_from_the_fermi_level": {"−1.5 to 0 eV": 0.32, "−0.3 to 0 eV": 0.31, "0 to 0.3 eV": 0.28, "0 to 1.5 eV": 0.25}, "shares_at_the_fermi_level_percent": {"Pd 4d": 29, "In 5p": 18, "In 5s": 6, "Zn 3d": 1, "the rest": 46}, "states_at_the_fermi_level_per_eV_per_atom_of_its_element": {"Pd 4d": 0.23, "Zn 3d": 0.005, "In 5s": 0.093, "In 5p": 0.28}}, "ground_state": {"method": "r²SCAN", "program": "our DFT code", "energy_above_hull_meV_per_atom": 90, "magnetic_order": "none"}, "notes_on_the_results": {"notes": ["Within 1.5 eV of the Fermi level the density of states, per eV and atom and averaged over about 0.1 eV, is highest (0.36) at the lower end of that range. Within 1.5 eV of the Fermi level it is lowest (0.19) at +0.65 eV.", "The rest of the states lies in shells that aren't named, such as most elements' outer s, or in no orbital, as between the atoms. At the Fermi level it is so large that the named shells are a poor description. Most metals' empty p shells aren't projected on, so their neighbours' counts and shares take in part of that weight."]}, "run_times": {"this_property": ["Our DFT code, r²SCAN single point with density of states (10 atoms, 300 k-points, 1,782-point k-mesh for the density of states): 11 s on 16 vCPUs (AMD EPYC)."]}}